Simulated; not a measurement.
{"material": "amorphous Zn₇₉In₁₃Mg₈ oxide", "nominal_atomic_percent": {"In": 6.3, "Mg": 3.87, "O": 51.57, "Zn": 38.26}, "how_its_cells_were_made": "The learned potential PET-MAD-S 1.6 cooled 6 melts of about 100 atoms (starting temperature 2200 to 2800 K) at 50 to 150 K/ps, with its pressure corrected to DFT's, to 45% of their starting temperature, and then to 300 K in a few ps. VASP, in r²SCAN+rVV10 without spin, then relaxed each glass's atoms and volume at 0 K. Springs kept the hot anions from pairing. So fast a quench leaves more disorder than a real glass has, and the composition may really crystallise or unmix.", "cell": "Number 2 of 6. One cell's values scatter about the glass's.", "atoms_in_the_cell": {"In": 6, "Mg": 4, "O": 51, "Zn": 38}, "structure": {"method": "A learned potential's quench, last relaxed in r²SCAN+rVV10 by our DFT code.", "cubic_cell_side_angstrom": 10.621, "positions_angstrom": {"In": [[8.34, 9.8, 8.34], [7.39, 6.31, 6.77], [8.67, 2.34, 7.02], [9.41, 4.97, 4.59], [6.36, 3.61, 5.04], [3.6, 2.13, 4.33]], "Mg": [[4.87, 5.47, 10.37], [3.74, 3.08, 8.08], [9.89, 10.03, 3.1], [5.7, 0.78, 9.65]], "O": [[1.86, 9.54, 7.58], [1.67, 6.96, 8.97], [2.44, 1.61, 8.34], [6.04, 4.57, 1.02], [9.25, 9.47, 6.33], [2.83, 4.69, 7.31], [9.38, 5.64, 0.71], [8.0, 9.73, 3.34], [4.25, 7.17, 0.53], [8.59, 6.82, 5.1], [0.51, 4.01, 9.64], [1.6, 6.69, 1.27], [3.54, 4.2, 9.84], [6.23, 8.98, 5.27], [10.24, 3.56, 5.92], [0.04, 1.19, 0.2], [7.57, 4.13, 6.72], [4.21, 0.33, 5.29], [7.36, 7.45, 0.52], [3.99, 7.52, 6.65], [5.47, 2.38, 8.62], [0.62, 6.61, 6.48], [2.56, 0.82, 2.82], [7.77, 1.86, 4.99], [5.72, 5.7, 5.57], [6.98, 8.17, 7.83], [9.88, 8.73, 9.36], [7.63, 1.74, 1.56], [6.35, 6.74, 2.9], [8.34, 3.03, 9.2], [3.46, 8.5, 3.69], [5.16, 3.11, 3.29], [8.76, 6.17, 8.44], [4.54, 1.53, 0.56], [10.2, 8.9, 1.51], [7.47, 10.6, 10.17], [7.29, 0.62, 7.21], [1.35, 0.58, 5.42], [5.4, 9.82, 2.02], [7.89, 4.22, 3.41], [0.27, 5.59, 3.32], [10.0, 1.08, 8.02], [0.48, 8.78, 4.04], [1.99, 3.4, 4.69], [3.59, 5.73, 3.48], [10.2, 1.39, 3.22], [2.39, 9.73, 0.16], [1.77, 3.5, 1.65], [5.85, 5.62, 8.63], [4.69, 10.33, 8.26], [4.68, 2.83, 6.1]], "Zn": [[5.77, 7.99, 1.45], [0.35, 9.88, 10.62], [0.59, 4.96, 0.96], [2.0, 5.08, 9.07], [0.44, 7.44, 2.64], [3.67, 10.6, 1.45], [5.32, 8.91, 7.07], [2.1, 9.89, 4.11], [4.47, 5.66, 7.13], [2.9, 10.4, 9.07], [3.22, 7.21, 2.26], [0.46, 2.15, 4.79], [10.18, 7.96, 5.53], [5.24, 5.08, 2.78], [2.0, 4.69, 3.26], [9.29, 4.66, 9.55], [7.67, 5.54, 1.71], [4.39, 7.04, 4.78], [10.44, 7.13, 8.33], [6.66, 3.82, 8.59], [9.27, 7.66, 0.39], [7.26, 10.4, 1.61], [5.93, 2.65, 1.48], [3.23, 2.92, 0.55], [0.25, 10.41, 6.86], [8.7, 1.59, 10.49], [8.44, 2.27, 3.21], [5.47, 1.21, 6.93], [7.37, 7.95, 3.99], [2.84, 0.44, 6.69], [1.32, 4.67, 6.17], [2.18, 7.68, 7.17], [0.96, 1.72, 1.88], [0.68, 2.11, 9.11], [7.09, 7.03, 9.37], [7.68, 10.45, 5.31], [2.48, 7.79, 10.47], [5.01, 9.73, 3.96]]}}, "density": {"method": "The volume that VASP's r²SCAN+rVV10 gave after the learned potential's quench.", "known_error": "It was 4% from the measured density (root mean square) in 45 oxide glasses and dense films.", "g_per_cm3": 5.66}, "thermal_conductivity": {"method": "Calculated by the harmonic theory of Allen and Feldman, in r²SCAN+rVV10 without spin, by our plane-wave PAW DFT code. That relaxed the cell's atoms again at its volume, to 0.003 eV/Å, and found its force constants by perturbation theory, at 500 eV and Γ. They were interpolated to 4×4×4 wavevectors, with the long-ranged forces of the Born charges. A mode's diffusivity sums its couplings to the others by the heat flux, and we gave that sum's delta function a Gaussian's standard deviation of 0.99 meV, which is four spacings of the lower half of the modes. The modes have Bose–Einstein statistics, and the structure is frozen at every temperature. Anharmonicity, the long free paths of sound waves, any electrons' heat and a film's interfaces are left out.", "known_error": "It usually reads low, and it failed its check on films. For about 55 bulk oxide glasses at room temperature, it gave a median 0.8 of the measured value, and 0.65 to 1.1 for eight in ten. About a quarter of those were measured as diffusivities, which we multiplied by our own heat capacities. For 19 oxide and nitride films the median was 0.8 too, but that range was 0.5 to 1.6, and it predicted the changes between one laboratory's films no better than assuming none. In–Zn and In–Ga–Zn oxides read 0.45 to 0.75, and no oxide of Hf or Zr could be checked. Other temperatures are nearly unchecked, and the cold values can be much lower still, as Si₃N₄'s was at 100 K.", "at_300_k_w_per_m_k": 0.833, "along_x_y_and_z_at_300_k_w_per_m_k": [0.871, 0.828, 0.8], "by_temperature_w_per_m_k": {"100 K": 0.501, "150 K": 0.64, "200 K": 0.732, "250 K": 0.792, "300 K": 0.833, "400 K": 0.881, "500 K": 0.907, "600 K": 0.922}}, "dielectric_response": {"method": "Perturbation theory in r²SCAN+rVV10 by our DFT code, on a shifted 2×2×2 mesh, with the ions' part from the harmonic modes at Γ. One soft mode can dominate that part in a cell.", "known_error": "These weren't themselves checked against measurements. In 356 oxide cells both constants were a median 2% above those of a method in VASP, whose static constant erred by about 25% against measured oxides. That one was 1.6 to 1.8 times too high for five of nine films with much La or Zr, and only 0.4 to 0.6 of the four highest measured constants, those of Nb₂O₅, SrTa₂O₆, LaLuO₃ and a bismuth borate.", "electronic_dielectric_constant": 4.36, "static_dielectric_constant": 12.0, "mean_born_charges_e": {"In": 3.18, "Mg": 2.01, "O": -2.08, "Zn": 2.08}}, "notes_on_the_results": {"remarks": ["2 of the 6 melts showed Bragg peaks at first, and ended amorphous only when cooled again, faster."]}, "run_times": ["r²SCAN+rVV10 relaxation, perturbation theory with a field and Allen–Feldman sums in our DFT code (99 atoms): 604 s on 16 vCPUs (AMD EPYC)."]}